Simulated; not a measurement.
{"formula": "TlLu(CO3)2", "space_group": "C2/c", "property": "lattice thermal conductivity", "of": {"temperature_K": 300}, "method": {"name": "the phonons' Boltzmann equation with three-phonon, four-phonon and isotope scattering, and wave-like tunnelling between branches, on forces from r²SCAN", "program": "The DFT code, phono3py 4.13 and FourPhonon 1.3, with our own scripts for the force constants", "known_error": "In our tests near 300 K, some in PBEsol, crystals that were too anharmonic for this method or had imaginary modes came out at 0.3 to 4 times the measured value."}, "notes": ["The crystal is taken as perfectly ordered, and any mixing of its elements on one kind of site, as in a solid solution, would usually lower the conductivity, and greatly if their masses differ widely.", "Wavevectors q are in the reciprocal axes of the conventional cell.", "The vibrations are calculated without spin–orbit coupling, which can shift them with such heavy atoms.", "The remaining notes are on the crystal's structure and ground state.", "The gap in r²SCAN is typically 20 to 30% too narrow, by our tests.", "With spin–orbit coupling a gap in r²SCAN is usually too narrow, so it needn't be nearer the real one than the gap without."], "caution": "Some of these results are doubtful; see the notes after them.", "values": {"conductivity_W_per_m_K": null}, "structure": {"cell": {"a": 8.698, "b": 9.857, "c": 6.881, "beta": 108.09}, "sites": [["Tl", "4e", 0, 0.1018, 0.25], ["Lu", "4e", 0, 0.6622, 0.25], ["C", "8f", 0.2081, 0.3874, 0.2247], ["O", "8f", 0.094, 0.3302, 0.0827], ["O", "8f", 0.1594, 0.1769, 0.6918], ["O", "8f", 0.1907, 0.4925, 0.7845]], "relaxed_in": "r²SCAN", "starting_structure": "a guess, made by putting other elements into another crystal's structure, and relaxing or resizing it with learned potentials"}, "ground_state": {"method": "r²SCAN", "program": "dft", "energy_above_hull_meV_per_atom": 0, "magnetic_order": "none"}, "notes_on_the_results": {"notes": ["The conductivity isn't settled, since the calculation gives its phonons a mean width of 14.2% of their frequencies, which is too wide for the method, whose limit is 8%. That width may be the method's error, since the crystal has stiff bonds, with phonons up to 1576 cm⁻¹, and where such bonds swing, as in a molecular ion, this method can overstate four-phonon scattering. Without four-phonon scattering, whose calculated rates are unsure once they are so high, the mean width would be 5.0%. The fitted force constants give no imaginary phonon.", "The solution itself came to 0.71 W/(m K), as a mean over directions. That and the figures below may be far off, and count as no values. In our tests, crystals that were too anharmonic mostly came out at 0.4 to 0.9 times their measured conductivities, but CuI at 4 times. The force constants were fitted to the forces in 70 randomly displaced supercells, with Born charges found by perturbation theory with r²SCAN.", "By direction, the solution came to 0.69 W/(m K) along a, 0.87 along b and 0.50 along c, and its principal values are 0.48, 0.78 and 0.87. The lowest lies 16° from c.", "The heat capacity is 1.94 MJ/(m³ K). In displacements as large as classical thermal motion's, the cubic forces are 13% of the harmonic ones. The strongest bonds set that figure, which says little of a loosely held atom. Over all the modes, most of which carry little heat, the phonons' widths are on average 14.2% of their frequencies, and would be 5.0% without four-phonon scattering. Four-phonon collisions make 43% of the scattering of those that carry the heat.", "Half of the heat is carried by phonons below 34 cm⁻¹, and nine tenths below 189, in a spectrum that reaches 1576 and whose widest gap runs from 371 to 667. Half is carried by free paths of over 2.9 nm, in modes that hold 1.1% of the heat capacity. Half is carried by phonons that are faster than 1.6 km/s, and half by those that live longer than 2.5 ps. These medians follow whichever modes still carry the heat, so more scattering can raise them.", "By frequency, in steps of 50 cm⁻¹ from zero, the shares of the heat are 63, 15, 7, 5, 1, 1 and 3%, with 4% above 350. By branch, counted from the lowest at each wavevector, the first 6 carry 15, 21, 11, 12, 4 and 3%, and the other 54 together 34%.", "These are the 8 modes with the largest shares of the heat on this mesh of 350 wavevectors, each with its number of equivalent wavevectors, its frequency, speed and lifetime, and their joint share: branch 2 at q = (0, 0, 1/7), ×2, 10 cm⁻¹, 1.9 km/s, 28 ps, 4.6%; branch 4 at q = (0, 1/5, 1/7), ×4, 34 cm⁻¹, 3.5 km/s, 4.8 ps, 4.4%; branch 4 at q = (0, 1/5, 0), ×2, 32 cm⁻¹, 4.0 km/s, 4.0 ps, 2.6%; branch 2 at q = (1/5, 1/5, −1/7), ×4, 18 cm⁻¹, 1.9 km/s, 8.5 ps, 2.4%; branch 1 at q = (1/5, 0, −1/7), ×2, 16 cm⁻¹, 2.3 km/s, 9.5 ps, 2.3%; branch 2 at q = (0, 1/5, 1/7), ×4, 25 cm⁻¹, 2.5 km/s, 4.9 ps, 2.3%; branch 2 at q = (1/5, 0, −1/7), ×2, 25 cm⁻¹, 2.5 km/s, 7.3 ps, 2.2%; branch 2 at q = (0, 1/5, 0), ×2, 23 cm⁻¹, 2.9 km/s, 6.5 ps, 2.2%. The modes nearest Γ also stand for the longer waves that the mesh misses, so their shares, and those of the lowest frequencies, depend on the mesh. The four-phonon rates are sampled at random, so the lifetime and share of a mode that is scattered mostly that way can be far off.", "It would be 49% higher without four-phonon scattering, the same with one isotope of each element, and the same by relaxation times, which treat every collision as resisting the flow. Tunnelling between modes gives 52% of it, or 0.36 W/(m K), which is left out of the shares of the heat above. Our own correction for the longest sound waves, which phono3py's mesh samples poorly, gives 7% of the conductivity. In grains of 100 nm, whose walls scatter every phonon, it is 0.68 W/(m K), or 96% as much. That includes 0.37 W/(m K) of tunnelling, which was calculated again with the walls' scattering added to the modes' widths. Of the heat in those grains, tunnelling aside, half is carried below 39 cm⁻¹ and nine tenths below 205, and the lowest three branches carry 43%. With tunnelling, the conductivity within such a grain is 0.65 W/(m K) along a, 0.83 along b and 0.48 along c. Tunnelling isn't calculated again for the mean values without four-phonon scattering and with one isotope of each element, but is held at 0.36 W/(m K).", "By the fitted force constants, the lowest optical mode at Γ is 30 cm⁻¹, with 82% of its kinetic energy on Tl and 12% on Lu; and the lowest mode of the waves that double the cell, at the zone-boundary point q = (1, 0, 0), is 20 cm⁻¹, moving the atoms mostly along c, with 93% of its kinetic energy on Tl. Under 40 cm⁻¹ the fit can be off by tens of cm⁻¹, and can hide a weak instability. A mode can be low because its atoms are heavy, so these shares needn't show which atom is held most loosely.", "At 300 K its phonons are strongly damped. Heat then also shifts their frequencies, which is left out, and can change the value by a third or more. The widths and the four-phonon share may be too high, and the conductivity too low, since the crystal has stiff bonds, with phonons up to 1576 cm⁻¹, and where such bonds swing, as in a molecular ion, this method can overstate four-phonon scattering.", "A separate calculation of its harmonic spectrum, by frozen waves, found no imaginary mode at its own wavevectors."]}, "run_times": {"this_property": ["Drawing of randomly displaced supercells: 2 s on 4 vCPUs (AMD EPYC).", "r²SCAN single point, 62 runs: from 7 s (80 atoms, 4 k-points) to 35 s (100 atoms, 4 k-points) on 16 vCPUs, summing to 17 min.", "r²SCAN single point, 12 runs (60 atoms, 4 k-points): 33 to 41 s each on 4 vCPUs (Intel Xeon), summing to 7.6 min.", "r²SCAN DFPT permittivity and Born charges with their ground state (20 atoms, 45 k-points, further k-points of its own for the field's response): 11 s on 16 vCPUs (AMD EPYC).", "phono3py and FourPhonon, phonon Boltzmann transport with three-phonon scattering and randomly sampled four-phonon processes, after a fit of force constants to given forces (20 atoms, 350 three-phonon q-points): 6.2 min on 16 vCPUs (AMD EPYC).", "Together these used 6.7 vCPU-hours."]}}